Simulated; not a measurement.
{"formula": "Ba2Pd4In5", "space_group": "Fmmm", "property": "plasma frequency and Fermi velocity", "method": {"name": "r²SCAN", "program": "The DFT code and BoltzTraP2 26.3.1", "known_error": "In our tests on 28 metals, its plasma frequencies missed the measured ones by 13% in the median and were mostly too high, most of all in the magnets Fe and FeSn, at 1.7 and 2.6 times the measured."}, "notes": ["BoltzTraP2 interpolated the bands from 6768 irreducible k-points. The sums over the Fermi surface are at 300 K, without spin–orbit coupling. The plasma frequency is Drude's, unscreened. All electrons are taken to have one mean free path λ, which isn't calculated. Correlations that make electrons heavier are left out."], "values": {"plasma_frequency_eV": 3.9, "rms_fermi_velocity_1e5_m_per_s": 5.4, "resistivity_times_mean_free_path_1e-16_ohm_m2": 18.7, "lowest_plasma_frequency_eV": 3.49, "highest_plasma_frequency_eV": 4.26, "resistivity_times_mean_free_path_along_best_axis_1e-16_ohm_m2": 16.8, "resistivity_times_mean_free_path_along_worst_axis_1e-16_ohm_m2": 22.0}, "structure": {"cell": {"a": 6.272, "b": 11.294, "c": 15.696}, "sites": [["Ba", "8i", 0, 0, 0.355], ["Pd", "16m", 0, 0.1511, 0.1297], ["In", "4a", 0, 0, 0], ["In", "8e", 0.25, 0.25, 0], ["In", "8f", 0.25, 0.25, 0.25]], "relaxed_in": "r²SCAN", "starting_structure": "a calculated one from the Alexandria database"}, "ground_state": {"method": "r²SCAN", "program": "dft", "energy_above_hull_meV_per_atom": 75, "magnetic_order": "none"}, "notes_on_the_results": {"notes": ["The plasma frequency is 4.26 eV along c, 3.91 along a and 3.49 along b, with a root mean square of 3.90. On their own k-mesh, these sums have 0.50 states per eV and atom at the Fermi level.", "The resistivity times λ is 16.8 × 10⁻¹⁶ Ω m² along c, 18.1 along a and 22.0 along b, with a harmonic mean of 18.7."]}, "run_times": {"this_property": ["r²SCAN single point with band energies, 17 runs (11 atoms, 160 k-points): from 10 s (bands at 57 k-points) to 51 s (bands at 1,128 k-points) on 16 vCPUs, summing to 9.8 min.", "BoltzTraP2, band interpolation and Boltzmann transport, 5 runs (11 atoms, 6 bands): from 3 s (57 irreducible k-points) to 35 s (2,385 irreducible k-points) on 4 vCPUs (AMD EPYC), summing to 58 s.", "BoltzTraP2, band interpolation and Boltzmann transport (11 atoms, 6 bands, 6,768 irreducible k-points): 2.4 min on 32 vCPUs (Intel Xeon).", "Together these used 4.0 vCPU-hours."]}}